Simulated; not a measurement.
{"formula": "TlIn2Br3", "space_group": "P2_1/m", "property": "band gap", "method": {"name": "HSE06, without phonons or spin–orbit coupling, but for the values that name the coupling", "program": "dft", "known_error": "In our tests on 150 semiconductors to which it gave 1 to 4 eV, HSE06 missed the measured gap by 0.3 eV on average, and was up to about 1 eV too narrow in ionic ones."}, "notes": ["HSE06's band edges were sought on its k-mesh, at points where the ground state's bands lie at or near their edges, and where its own levels pointed to a narrower gap. So a place that symmetry doesn't fix is usually taken from those bands, and is only rough.", "The change that spin–orbit coupling makes to the gap is from HSE06 made self-consistent with it.", "In our tests on five halides of Tl or Pb, HSE06's gap with the coupling was 0.4 to 1.0 eV narrower than the measured one.", "Coordinates of k are in the reciprocal axes of the conventional cell."], "caution": "The crystal's structure or ground state is in some doubt; see the notes after the results.", "values": {"band_gap_eV": 2.09, "gap_type": "indirect", "valence_top_at": "zone-boundary point k = (0, 0, 0.5)", "conduction_bottom_at": "near k = (0.5, 0.46, 0)", "least_direct_gap_eV": 2.25, "least_direct_gap_at": "near k = (0.5, 0.46, 0)", "band_gap_with_spin_orbit_eV": 2.0, "least_direct_gap_with_spin_orbit_eV": 2.15}, "structure": {"cell": {"a": 6.526, "b": 4.566, "c": 12.903, "beta": 96.76}, "sites": [["Tl", "2e", 0.0976, 0.25, 0.2044], ["In", "2e", 0.2937, 0.25, 0.87], ["In", "2e", 0.325, 0.25, 0.5375], ["Br", "2e", 0.5776, 0.25, 0.2824], ["Br", "2e", 0.7262, 0.25, 0.953], ["Br", "2e", 0.9104, 0.25, 0.6133]], "relaxed_in": "r²SCAN+rVV10", "starting_structure": "a guess, made by putting other elements into another crystal's structure, and relaxing or resizing it with learned potentials"}, "ground_state": {"method": "r²SCAN+rVV10", "program": "dft", "energy_above_hull_meV_per_atom": 7, "band_gap_eV": 1.8, "band_gap_with_spin_orbit_eV": 1.7, "magnetic_order": "none"}, "notes_on_the_results": {"notes": ["The remaining notes are on the crystal's structure and ground state.", "Learned potentials relaxed some other structures of this formula and put them higher, and DFT didn't calculate them, so one may still be lower."]}, "run_times": {"this_property": ["HSE06 single point with band energies, 2 runs (12 atoms): 14 s (12 k-points, bands at 2 k-points) and 38 s (30 k-points, bands at 7 k-points) on 16 vCPUs (Intel Xeon).", "HSE06+SOC single point with band energies (12 atoms, 12 k-points, bands at 2 k-points): 1.8 min on 16 vCPUs (Intel Xeon).", "Together these used 43 vCPU-minutes."]}}